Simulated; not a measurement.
{"formula": "C12H16BN6NaS3", "space_group": "P-1", "property": "orbital make-up of the electronic states", "method": {"name": "r²SCAN+rVV10, with Löwdin's projections of the states", "program": "our DFT code", "known_error": "In our tests on 61 crystals, our DFT code and VASP agreed within 0.05 eV on a centre and 1 point on a share nine times in ten, but another choice of orbitals often changes a share by 10 to 60% of itself, and typically moves a centre by 0.1 eV, or by 0.3 for an early metal's d and 0.7 for a metal's p."}, "notes": ["Our DFT code projects the states on free atoms' orbitals, made orthogonal by Löwdin's method, and our own script averages over energy, so counts and shares are approximate.", "A shell's centre is the mean energy of the middle 80% of its filled states, over all its element's atoms, and its marks are the means around their 10% and 90% points. Its count includes its share of the bonds, so a formally empty shell has one too.", "Energies are from the valence-band top, and states are counted down to −12 eV. A shell may have gaps between its marks, so its centre is a mean and needn't be a level. Weight in a distant band can pull a mark far out, and the centre too.", "The shares of the highest filled and the lowest empty state are means over any states that are degenerate with them. Those within 0.3 eV can differ, since a flatter band nearby can outweigh that state.", "The rest of the states lies in shells that aren't named, such as most elements' outer s, or in no orbital, as between the atoms. Most metals' empty p shells aren't projected on, so their neighbours' counts and shares take in part of that weight.", "The remaining notes are on the crystal's structure and ground state.", "The gap in r²SCAN+rVV10 is typically 20 to 30% too narrow, by our tests."], "caution": "Some of these results are doubtful; see the notes after them.", "values": {"filled_shells": {"B 2p": {"electrons_per_atom": 1.8, "centre_eV": -5.67, "lower_mark_eV": -9.8, "upper_mark_eV": -3.2}, "C 2p": {"electrons_per_atom": 2.7, "centre_eV": -6.12, "lower_mark_eV": -10.0, "upper_mark_eV": -2.1}, "N 2p": {"electrons_per_atom": 3.3, "centre_eV": -6.59, "lower_mark_eV": -11.2, "upper_mark_eV": -2.2}, "H 1s": {"electrons_per_atom": 0.7, "centre_eV": -6.65, "lower_mark_eV": -10.2, "upper_mark_eV": -3.8}, "S 3p": {"electrons_per_atom": 4.5, "centre_eV": -1.84, "lower_mark_eV": -5.2, "upper_mark_eV": -0.4}}, "shares_within_0.3_eV_of_the_valence_band_top_percent": {"S 3p": 55, "C 2p": 27, "N 2p": 15, "H 1s": 1, "the rest": 2}, "shares_within_0.3_eV_of_the_conduction_band_bottom_percent": {"C 2p": 46, "N 2p": 19, "H 1s": 9, "S 3p": 6, "B 2p": 1, "the rest": 20}, "shares_of_the_highest_filled_state_percent": {"S 3p": 55, "C 2p": 27, "N 2p": 14, "H 1s": 1, "the rest": 2}, "shares_of_the_lowest_empty_state_percent": {"C 2p": 47, "N 2p": 15, "H 1s": 11, "S 3p": 5, "the rest": 22}}, "structure": {"cell": {"a": 7.905, "b": 9.962, "c": 11.287, "alpha": 78.68, "beta": 83.16, "gamma": 71.61}, "sites": [["Na", "2i", 0.1955, 0.0464, 0.0447], ["B", "2i", 0.2604, 0.8724, 0.7863], ["C", "2i", 0.0389, 0.8016, 0.6769], ["C", "2i", 0.0986, 0.27, 0.4787], ["C", "2i", 0.1499, 0.8417, 0.4847], ["C", "2i", 0.19, 0.1442, 0.7704], ["C", "2i", 0.2053, 0.397, 0.7269], ["C", "2i", 0.2357, 0.5086, 0.0044], ["C", "2i", 0.2415, 0.8848, 0.5564], ["C", "2i", 0.3756, 0.4722, 0.2008], ["C", "2i", 0.4512, 0.1762, 0.693], ["C", "2i", 0.4708, 0.0335, 0.7114], ["C", "2i", 0.4775, 0.2953, 0.0911], ["C", "2i", 0.4952, 0.6345, 0.7385], ["N", "2i", 0.0265, 0.7889, 0.5601], ["N", "2i", 0.174, 0.8598, 0.6748], ["N", "2i", 0.2775, 0.2439, 0.7288], ["N", "2i", 0.309, 0.0144, 0.7585], ["N", "2i", 0.3611, 0.4285, 0.0953], ["N", "2i", 0.4313, 0.7437, 0.8065], ["H", "2i", 0.0386, 0.3174, 0.5586], ["H", "2i", 0.0738, 0.4199, 0.7741], ["H", "2i", 0.1275, 0.35, 0.405], ["H", "2i", 0.1516, 0.4448, -0.0078], ["H", "2i", 0.1599, 0.8711, 0.8746], ["H", "2i", 0.154, 0.8476, 0.3879], ["H", "2i", 0.1543, 0.6079, 0.0343], ["H", "2i", 0.1939, 0.454, 0.6336], ["H", "2i", 0.224, 0.1867, 0.5015], ["H", "2i", 0.2938, 0.4319, 0.7725], ["H", "2i", 0.3072, 0.5334, 0.9186], ["H", "2i", 0.2931, 0.5749, 0.2212], ["H", "2i", 0.3507, 0.9299, 0.5332], ["H", "2i", 0.4122, 0.0568, 0.2987], ["H", "2i", 0.4421, 0.641, 0.6534], ["H", "2i", 0.4553, 0.7643, 0.3387], ["S", "2i", 0.0254, 0.8222, 0.1713], ["S", "2i", 0.093, 0.2477, 0.2048], ["S", "2i", 0.4964, 0.1999, 0.9785]], "relaxed_in": "r²SCAN+rVV10", "starting_structure": "a measured one from the Crystallography Open Database"}, "ground_state": {"method": "r²SCAN+rVV10", "program": "our DFT code", "energy_above_hull_meV_per_atom": 186, "magnetic_order": "none"}, "notes_on_the_results": {"notes": ["What a shell has below the lowest energy that is counted, as in the 2s bands of N, O and F, is left out, so its count can be short. That limit may run through a band here, so the marks and centres of C 2p, N 2p and H 1s may depend on it."]}, "run_times": {"this_property": ["Our DFT code, r²SCAN+rVV10 single point with density of states (78 atoms, 36 k-points, 240-point k-mesh for the density of states): 4.3 min on 16 vCPUs (AMD EPYC)."]}}